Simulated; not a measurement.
{"formula": "Cu2CdSnS4", "space_group": "Pmn2_1", "property": "point defect", "of": {"defect": "Cu vacancy"}, "method": {"name": "HSE06 supercell at one k-point, with the atoms held where r²SCAN left them after a search in PBEsol, and corrected for its size", "program": "VASP 6.6.1, with our DFT code for the band gap and the permittivities, and pydefect 0.10.1 for the correction"}, "notes": ["A shallow level's depth isn't the hybrid's own, since the model takes its mass and permittivity from the study in r²SCAN.", "The remaining notes are on the crystal's structure and ground state.", "r²SCAN puts Cu's and Ag's filled d levels too high, so such a compound's gap is typically 0.6 to 1.1 eV too narrow, and can close."], "caution": "Some of these results are doubtful; see the notes after them.", "values": {"host_band_gap_eV": 1.13, "stable_charges": [0, -1], "transition_levels": [{"charges": "0/-1", "above_valence_band_eV": 0.07, "below_conduction_band_eV": 1.06, "kind": "shallow acceptor"}]}, "structure": {"cell": {"a": 7.853, "b": 6.719, "c": 6.43}, "sites": [["Cu", "4b", 0.2504, 0.1677, 0], ["Cd", "2a", 0, 0.3335, 0.5015], ["Sn", "2a", 0, 0.6737, 0.9994], ["S", "2a", 0, 0.3235, 0.8981], ["S", "2a", 0, 0.6951, 0.3787], ["S", "4b", 0.257, 0.1477, 0.3573]], "relaxed_in": "r²SCAN", "starting_structure": "a guess, made by putting other elements into a known structure and scaling its cell"}, "ground_state": {"method": "r²SCAN", "program": "our DFT code", "energy_above_hull_meV_per_atom": 9, "magnetic_order": "none"}, "notes_on_the_results": {"notes": ["Charges from +1 to −1 were calculated, in a supercell of 64 atoms whose images lie 12.2 Å apart. There, at one mean-value k-point, away from Γ, VASP relaxed six defect structures with PBEsol, and then, with r²SCAN, the best at each charge that the defect held. A relaxation stops, often at its first step in the second functional, once it is predicted to gain under 4 meV more in the first or 8 meV in the second, and that gain is counted. One that runs out of steps may have up to 50 meV left. The size correction (after Kumagai and Oba) uses a static permittivity of 10.8 to 11.8 by axis, from our DFT code's perturbation theory with r²SCAN. That functional gives this crystal a direct gap of only 0.33 eV, so the permittivity is a rough one, from a coarse k-mesh that avoids the points of high symmetry.", "VASP then ran HSE06 on two of the defect's structures and on the perfect cell, with the atoms held. Those are the states that were stable in r²SCAN or might become so, and the hybrid hasn't tested any other charge. The valence-band top is the perfect cell's highest level, moved by r²SCAN's step from its k-point to the true top, and the gap of 1.1 eV is HSE06's by our DFT code. These values leave out spin–orbit coupling, which narrows the ground state's gap by 0.02 eV.", "As the Fermi level rises through the gap, the defect's charge goes from 0 to −1. (0/−1) is shallow: no deeper state of its hole was found, and a hydrogen-like model with a calculated band mass of 0.66 free-electron masses binds it by roughly 0.072 eV. No positive state was found to be stable in the gap.", "Counting from the valence-band top, the study from r²SCAN's energies, in the same gap, has (0/−1) shallow, about 0.072 eV from the valence-band top by a hydrogen-like model.", "At a charge of −1, its 4 nearest S (at first 2.31 Å away) move by under 0.05 Å on average.", "In HSE06 some of the charge is in a band at a charge of 0, so that state is left out.", "These further numbers aren't settled. A state at a charge of 0 isn't counted, since some of the charge is in a band. If it is counted, then by HSE06's own states, at 0 and −1, (0/−1) lies 0.11 eV above the valence-band top. The energy of so spread a hole depends on the cell. At its one k-point, the perfect crystal's highest filled level lies 0.12 eV below the valence-band top, and the hole gains up to 0.10 eV by exchange with itself.", "Another form of this crystal is 3 meV per atom lower, so this one may be unstable to a distortion that this supercell can't hold."], "on_the_method": {"known_error": "This sort of defect wasn't checked systematically, but donors' levels deeper than 0.1 eV were 0.3 eV from measured ones on average, and anion vacancies' 0.5 eV."}}, "run_times": {"this_property": ["Our DFT code, r²SCAN single point (16 atoms, 36 k-points): 21 s on 4 vCPUs (Intel Xeon).", "Our DFT code, HSE06 single point with band energies (16 atoms, 54 k-points, bands at 1 k-point): 5.2 min on 16 vCPUs (Intel Xeon).", "Our DFT code, r²SCAN single point with band energies (16 atoms, 64 k-points, bands at 4 k-points): 25 s on 4 vCPUs (Intel Xeon).", "Our DFT code, r²SCAN DFPT permittivity and Born charges with their ground state (16 atoms, 36 k-points): 6.5 min on 16 vCPUs (Intel Xeon).", "Our DFT code, r²SCAN DFPT Γ-point phonons with their ground state (16 atoms, 36 k-points): 57 min on 16 vCPUs (Intel Xeon).", "pydefect, finite-size charge corrections, 6 runs: 2 to 3 s each on 4 vCPUs, summing to 16 s.", "Its runs, timed or not, include those on the perfect crystal, and the semilocal search for the defect's structures."]}}